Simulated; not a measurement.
{"formula": "ScWCr4", "space_group": "F-43m", "property": "Bader charges", "method": {"name": "r²SCAN, with Bader's analysis of the density", "program": "our DFT code", "known_error": "In our tests on over 100 crystals, our DFT code's and VASP's mean charges of an element differed by 0.01 e in the median, and by about 0.3 e at most, in perchlorates, where our DFT code's match a calculation with all the electrons."}, "notes": ["A Bader charge is not an oxidation state: in a salt it's usually smaller, and in an alloy it also counts how the atoms share the space.", "Our own script averages the atoms' charges, and gives any maximum of the density on a bond between two like atoms of a non-metal or metalloid to those atoms.", "Electrons between the atoms, as in an electride, count as an atom's unless the density has a maximum there.", "The values leave out spin–orbit coupling.", "The remaining notes are on the crystal's structure and ground state.", "r²SCAN puts the magnetic metals Cr, Fe and Co too low in energy beside many of their compounds, so one that has been made can seem unstable, most of all where that element is among its competing phases."], "structure": {"cell": {"a": 6.885}, "sites": [["Sc", "4a", 0, 0, 0], ["W", "4c", 0.25, 0.25, 0.25], ["Cr", "16e", 0.6247, 0.6247, 0.6247]], "relaxed_in": "r²SCAN", "starting_structure": "a calculated one from the Alexandria database"}, "values": {"mean_charges_e": {"Sc": 1.49, "W": -0.54, "Cr": -0.24}, "mean_basin_volumes_Å3": {"Sc": 9.6, "W": 20.1, "Cr": 13.0}}, "ground_state": {"method": "r²SCAN", "program": "our DFT code", "energy_above_hull_meV_per_atom": 244, "magnetic_order": "none"}, "run_times": {"this_property": ["Our DFT code, r²SCAN single point with Bader charges (6 atoms, 10×10×10 k-mesh): 16 s on 4 vCPUs (AMD EPYC)."]}}